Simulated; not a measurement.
{"formula": "Sr2Cu5Zn4", "space_group": "Fmmm", "property": "plasma frequency and Fermi velocity", "method": {"name": "r²SCAN", "program": "The DFT code and BoltzTraP2 26.3.1", "known_error": "In our tests on 28 metals, its plasma frequencies missed the measured ones by 13% in the median and were mostly too high, most of all in the magnets Fe and FeSn, at 1.7 and 2.6 times the measured."}, "notes": ["BoltzTraP2 interpolated the bands from 1337 irreducible k-points. The sums over the Fermi surface are at 300 K, without spin–orbit coupling. The plasma frequency is Drude's, unscreened. All electrons are taken to have one mean free path λ, which isn't calculated. Correlations that make electrons heavier are left out."], "values": {"plasma_frequency_eV": 4.55, "rms_fermi_velocity_1e5_m_per_s": 6.15, "resistivity_times_mean_free_path_1e-16_ohm_m2": 16.5, "lowest_plasma_frequency_eV": 4.13, "highest_plasma_frequency_eV": 5.2, "resistivity_times_mean_free_path_along_best_axis_1e-16_ohm_m2": 13.0, "resistivity_times_mean_free_path_along_worst_axis_1e-16_ohm_m2": 19.6}, "structure": {"cell": {"a": 5.455, "b": 9.472, "c": 15.253}, "sites": [["Sr", "8i", 0, 0, 0.3608], ["Cu", "4a", 0, 0, 0], ["Cu", "8e", 0.25, 0.25, 0], ["Cu", "8f", 0.25, 0.25, 0.25], ["Zn", "16m", 0, 0.1633, 0.1265]], "relaxed_in": "r²SCAN", "starting_structure": "a calculated one from the Alexandria database"}, "ground_state": {"method": "r²SCAN", "program": "dft", "energy_above_hull_meV_per_atom": 43, "magnetic_order": "none"}, "notes_on_the_results": {"notes": ["The plasma frequency is 5.20 eV along c, 4.25 along a and 4.13 along b, with a root mean square of 4.55. On their own k-mesh, these sums have 0.38 states per eV and atom at the Fermi level.", "The resistivity times λ is 13.0 × 10⁻¹⁶ Ω m² along c, 18.4 along a and 19.6 along b, with a harmonic mean of 16.5."]}, "run_times": {"this_property": ["r²SCAN single point with band energies, 8 runs (11 atoms, 240 k-points): from 7 s (bands at 80 k-points) to 29 s (bands at 593 k-points) on 16 vCPUs (AMD EPYC), summing to 3.1 min.", "BoltzTraP2, band interpolation and Boltzmann transport, 4 runs (11 atoms, 5 bands): from 9 s (80 irreducible k-points) to 25 s (1,337 irreducible k-points) on 4 vCPUs (AMD EPYC), summing to 60 s.", "Together these used 53 vCPU-minutes."]}}